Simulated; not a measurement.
{"formula": "Au(H5O2)(NO3)4·H2O", "space_group": "C2/c", "property": "relaxed structure and formation energy", "method": {"name": "r²SCAN+rVV10", "program": "dft", "known_error": "On molecular and organic crystals with hydrogen in our tests, none with a Hubbard U, it put 14 formation energies 0.1 eV per atom below their measured enthalpies, and made volumes 5% too small, on average. Its competing phases and elements may have used any of our builds. Put on one zero, their energies agreed within 0.13 meV per atom in nine of ten, but about one magnetic run in fifty ended in another state."}, "notes": ["A learned potential took the relaxation's first steps, and DFT finished it. No distortion of lower symmetry was looked for, except any that an order of spins or orbitals brings, so the crystal may be unstable against one.", "The values with spin–orbit coupling rest on a further run, with no atom moved. All the others leave it out.", "The hull is built from a list of measured and predicted phases of these elements, in the same method. Most of those were relaxed by a learned potential and then loosely by DFT, which in a few left the potential's cell as it was.", "In our tests the cohesive energies of 22 transition metals missed by 0.4 eV per atom on average, and a compound carries its elements' errors in proportion.", "The formation energy leaves out zero-point energy, which matters with so much hydrogen.", "The cohesive energy is relative to free atoms, and not to free molecules.", "A label such as N1 counts that element's sites, in the structure's order.", "The formation energy is relative to fcc Au, N₂ molecules, H₂ molecules and O₂ molecules.", "Our list of phases has no other structure of this formula, so none was compared.", "In a crystal of molecules, the gap in r²SCAN+rVV10 was typically 35 to 45% narrower than by G₀W₀ in our tests."], "values": {"formation_energy_eV_per_atom": -0.595, "energy_above_hull_meV_per_atom": 0, "cohesive_energy_eV_per_atom": 3.64, "band_gap_eV": 2.58, "gap_is_direct": false, "least_direct_gap_eV": 2.62, "density_g_per_cm3": 3.1, "volume_Å3_per_atom": 9.93, "magnetic_order": "none", "formation_energy_with_spin_orbit_eV_per_atom": -0.598, "band_gap_with_spin_orbit_eV": 2.59, "least_direct_gap_with_spin_orbit_eV": 2.63, "dimensions_of_bonding": 0, "is_polar": false, "nearest_neighbours_Å": {"H–O": 0.97, "N–O": 1.21, "Au–O": 2.01}, "neighbours": {"Au": "8 O (4 at 2.01, 2 at 2.87 and 2 at 2.89 Å) [AuO₄ square; 2 more O at 3.06 Å]", "N1 and N2": "3 O at 1.21 to 1.34 Å", "H1": "2 O at 1.20 Å (180° apart)", "H2": "1 O at 1.00 Å, facing 1 O at 1.66 Å (O–H···O 176°)", "H3": "1 O at 0.97 Å, facing 1 O at 2.00 Å (O–H···O 150°)", "H4": "1 O at 0.98 Å, facing 1 O at 1.79 Å (O–H···O 168°)", "O1": "2 H at 0.97 Å (107° apart)", "O2, O6 and O8": "1 N at 1.21 to 1.23 Å", "O3 and O7": "1 N at 1.34 Å and 1 Au at 2.01 Å (N–O–Au 114 to 115°)", "O4": "3 H (1 at 0.98, 1 at 1.00 and 1 at 1.20 Å)", "O5": "1 N at 1.22 Å and 1 Au at 2.87 Å (N–O–Au 76°)"}, "shortest_distances_of_other_pairs_Å": {"Au–N": 2.83}, "lowest_mixture_of_other_formulas": [{"formula": "(H3O)NO3", "space_group": "Pna2_1", "share_of_atoms": 0.691, "formation_energy_eV_per_atom": -0.743, "structure_is_from": "the Materials Project"}, {"formula": "Au(NO2)(NO3)4", "space_group": "P2_1/c", "share_of_atoms": 0.247, "formation_energy_eV_per_atom": -0.24, "structure_is_from": "the Materials Project"}, {"formula": "Au2O3", "space_group": "Fdd2", "share_of_atoms": 0.062, "formation_energy_eV_per_atom": -0.173, "structure_is_from": "the Materials Project"}], "energy_above_that_mixture_meV_per_atom": -11}, "measured": ["Measured on HAu(NO3)4(H2O)3 (phase not stated): density 2.84 g/cm³ (288 to 298 K).", "Measured on HAu(NO3)4(H2O)3 (phase not stated): density 2.84 g/cm³ (triclinic)."], "structure": {"cell": {"a": 11.919, "b": 8.364, "c": 12.102, "beta": 117.28}, "sites": [["Au", "4c", 0.25, 0.25, 0], ["N", "8f", 0.0465, 0.4697, 0.8975], ["N", "8f", 0.2192, 0.1986, 0.7561], ["H", "4a", 0, 0, 0], ["H", "8f", 0.0468, 0.087, 0.3873], ["H", "8f", 0.071, 0.2436, 0.2639], ["H", "8f", 0.1395, 0.114, 0.5335], ["O", "4e", 0, 0.1746, 0.25], ["O", "8f", 0.0638, 0.4935, 0.1668], ["O", "8f", 0.0678, 0.3119, 0.9033], ["O", "8f", 0.0807, 0.0387, 0.4719], ["O", "8f", 0.1341, 0.4395, 0.4535], ["O", "8f", 0.1472, 0.0991, 0.7589], ["O", "8f", 0.2165, 0.2076, 0.1455], ["O", "8f", 0.2424, 0.2253, 0.6687]], "relaxed_in": "r²SCAN+rVV10", "before_relaxation": {"source": "a calculated one from the Materials Project", "space_group": "C2/c", "cell": {"a": 12.069, "b": 8.564, "c": 12.151, "beta": 118.1}, "sites": [["Au", "4c", 0.25, 0.25, 0], ["N", "8f", 0.0507, 0.4716, 0.8999], ["N", "8f", 0.2199, 0.1958, 0.7563], ["H", "4a", 0, 0, 0], ["H", "8f", 0.0461, 0.0846, 0.387], ["H", "8f", 0.0709, 0.2402, 0.2645], ["H", "8f", 0.1408, 0.1083, 0.5345], ["O", "4e", 0, 0.1731, 0.25], ["O", "8f", 0.0597, 0.4896, 0.1629], ["O", "8f", 0.0696, 0.3164, 0.902], ["O", "8f", 0.0793, 0.0375, 0.4719], ["O", "8f", 0.1403, 0.4416, 0.4572], ["O", "8f", 0.147, 0.0989, 0.7581], ["O", "8f", 0.2166, 0.2109, 0.1452], ["O", "8f", 0.2444, 0.2194, 0.6694]]}}, "notes_on_the_results": {"notes": ["Through its 8 O, Au shares edges with 4 N. Through its 3 O, each N shares an edge with 1 Au.", "The strongest bonds, judged by their lengths, form separate AuN₄O₁₂, H₅O₂ and H₂O groups, and the shortest contact between those is H–O at 1.66 Å. Between atoms other than H it is O–O at 2.66 Å.", "The relaxed crystal is itself among the listed phases, one from the Materials Project, and the Materials Project or the COD lists a sample in its space group.", "No moments survive from a start with parallel spins.", "The band gap is indirect, from Γ to the zone-boundary point k = (1, 0, 0). The least direct gap lies at Γ. Here k is in the reciprocal axes of the conventional cell."]}, "run_times": {"relaxation_and_ground_state": ["The learned potential PET-MAD, first guess at the structure, which DFT may not use (54 atoms): 30 s on 4 vCPUs (AMD EPYC).", "r²SCAN+rVV10 single point, 2 runs (54 atoms): 4 s (15 k-points) and 13 s (18 k-points, spin-polarised) on 16 vCPUs (AMD EPYC).", "r²SCAN+rVV10 relaxation, 2 runs (54 atoms): 22 s (18 k-points, 12 steps) and 22 s (75 k-points, 2 steps) on 16 vCPUs (AMD EPYC).", "r²SCAN+rVV10 single point with band energies, 2 runs (54 atoms, 24 k-points): 15 s (bands at 28 k-points) and 59 s (bands at 61 k-points) on 16 vCPUs.", "r²SCAN+rVV10+SOC single point with band energies (54 atoms, 15 k-points, bands at 10 k-points): 14 s on 16 vCPUs (AMD EPYC).", "Together these used 42 vCPU-minutes."]}}